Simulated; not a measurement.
{"formula": "LaAu5Ga2", "space_group": "Immm", "property": "optical response and colour of a metal", "method": {"name": "r²SCAN", "program": "dft", "known_error": "In our tests on 21 metals, its reflectance near 633 nm missed the measured one by 4 percentage points in the median, but by 19 to 28 in copper, TiN and AuAl₂, and in an earlier test by 38 in VN."}, "notes": ["The spectrum is that of independent particles, without local fields or spin–orbit coupling. The free electrons' damping isn't calculated, but taken as 0.1 eV. The transitions between bands are smeared by 0.1 eV, and their lifetimes, which would smooth peaks and dips, are left out.", "A reflectance is a flat surface's at normal incidence, and the colour is that of its mirror reflection in daylight. They and ε are means over polarisations. The film is free-standing and has that mean ε, and the sunlight is AM1.5G. The sphere is far smaller than the wavelength, and a value for a range is a mean over photon energy.", "r²SCAN puts the filled d bands of Au too high, so any transitions from them begin too low, in a true metal by some tenths of an eV. r²SCAN misplaces the f levels of La, so the transitions from or to them are unreliable.", "The lowest plasmon is taken as the first energy at which ε₁ rises through zero with an ε₂ under 2, or under 5 if that zero is sharp. The strongest peak of energy loss can lie far higher. Over 8 eV ε₁ often grazes zero, so the plasmon can be many eV wide, and another zero could have counted. Its energy hasn't been tested against measurement."], "structure": {"cell": {"a": 4.221, "b": 7.225, "c": 10.534}, "sites": [["La", "2a", 0, 0, 0], ["Au", "2d", 0.5, 0, 0.5], ["Au", "8l", 0, 0.1998, 0.3627], ["Ga", "4j", 0.5, 0, 0.2545]], "relaxed_in": "r²SCAN", "starting_structure": "a calculated one from the Alexandria database"}, "values": {"unscreened_plasma_energy_of_free_electrons_eV": 4.68, "least_unscreened_plasma_energy_over_polarisations_eV": 4.24, "polarisation_of_plasmon_and_onset": "along a", "lowest_plasmon_eV": 10.94, "interband_onset_eV": null, "reflectance_percent": {"450 nm": 51, "550 nm": 62, "633 nm": 68, "650 nm": 69}, "permittivity_at_633_nm": {"ε1": -12, "ε2": 17}, "interband_ε2": {"0.5 eV": 72, "0.75 eV": 61, "1 eV": 49, "1.25 eV": 33, "1.5 eV": 26, "2 eV": 16, "3 eV": 8.0, "5 eV": 6.7}, "plasmonic_quality_−ε1/ε2_at_633_nm": 0.72, "colour_CIELAB": {"L*": 83, "a*": -1, "b*": 10, "C*": 10}, "sunlight_absorbed_by_an_opaque_piece_percent": 34, "daylight_through_a_10_nm_film_percent": 29, "width_of_hyperbolic_range_eV": 0.0, "absorption_of_a_small_sphere_in_water_um2_per_um3": {"400 to 700 nm": 23, "700 to 1350 nm": 4.0}, "mean_interband_ε2_from_800_to_2500_nm": 46}, "ground_state": {"method": "r²SCAN", "program": "dft", "energy_above_hull_meV_per_atom": 28, "magnetic_order": "none"}, "notes_on_the_results": {"notes": ["The free electrons' plasma energy is 4.68 eV (5.1 along a, 4.2 along b and 4.7 along c). The plasmon is given for light polarised along a, where the crystal conducts best. With the transitions between bands, the lowest plasmon lies at 10.94 eV, where that polarisation's ε₁ rises through zero and ε₂, with the free electrons' part, is 1.7.", "For light polarised along a, the ε₂ of the transitions between bands is already over 1 at 0.3 eV, the lowest energy that is looked at, so no onset is given. A clear window, in which it stays under 1 just above the plasmon, is looked for only where the plasmon lies under 5 eV.", "At 633 nm, depending on the polarisation, it reflects 69% along a, 67% along b and 69% along c, a contrast of 3 points by the unrounded values.", "The absorption of a small sphere of it in water has no strong, clear peak between 0.5 and 5 eV, but rises to 77 μm² per μm³ by 5 eV. The sphere's plasmon needs ε₁ near −3.5 and a small ε₂.", "From 3.06 eV to 4.94 eV, ε₁ is negative for one polarisation and positive for another, and that is the widest of several such stretches. But to count as hyperbolic it has to be larger in size than ε₂ in both, and no such range is 0.05 eV wide. Within that stretch it comes nearest at 4.32 eV, where ε is −2.1 + 6.9i along a, 1.8 + 7.8i along b and −3.2 + 9.7i along c."]}, "run_times": {"this_property": ["r²SCAN single point with independent-particle optics (8 atoms, 360 k-points, 128 bands, k·p interpolation between the k-points): 1.7 min on 4 vCPUs (AMD EPYC)."]}}